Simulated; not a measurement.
{"formula": "Cr2Co5Ni4", "space_group": "C2/m", "property": "orbital make-up of the electronic states", "method": {"name": "r²SCAN, with Löwdin's projections of the states", "program": "our DFT code", "known_error": "In our tests on 61 crystals, our DFT code and VASP agreed within 0.05 eV on a centre and 1 point on a share nine times in ten, but another choice of orbitals often changes a share by 10 to 60% of itself, and typically moves a centre by 0.1 eV, or by 0.3 for an early metal's d and 0.7 for a metal's p."}, "notes": ["Our DFT code projects the states on free atoms' orbitals, made orthogonal by Löwdin's method, and our own script averages over energy, so counts and shares are approximate.", "A shell's centre is the mean energy of the middle 80% of its filled states, over all its element's atoms, and its marks are the means around their 10% and 90% points. Its count includes its share of the bonds, so a formally empty shell has one too.", "Energies are from the Fermi level, and states are counted down to −12 eV, or −17 for Cr 3d. A shell may have gaps between its marks, so its centre is a mean and needn't be a level. Weight in a distant band can pull a mark far out, and the centre too.", "Densities of states are of both spins, and are converged to about 5%, except beside narrow peaks and in dips. Those at the Fermi level are averaged over about 0.1 eV, so beside a steep edge they take in its tail.", "The rest of the states lies in shells that aren't named, such as most elements' outer s, or in no orbital, as between the atoms. Most metals' empty p shells aren't projected on, so their neighbours' counts and shares take in part of that weight.", "The remaining notes are on the crystal's structure and ground state.", "r²SCAN puts the magnetic metals Cr, Fe and Co too low in energy beside many of their compounds, so one that has been made can seem unstable, most of all where that element is among its competing phases.", "A non-collinear magnetic order, of which none was calculated, may be lower.", "r²SCAN can give a metal moments that are too large, or that the real one lacks, and can choose the wrong order."], "caution": "The crystal's structure or ground state is in some doubt; see the notes after the results.", "structure": {"cell": {"a": 13.131, "b": 3.337, "c": 5.799, "beta": 105.75}, "sites": [["Cr", "4i", 0.09, 0, 0.4563], ["Co", "2a", 0, 0, 0], ["Co", "4i", 0.2694, 0, 0.355], ["Co", "4i", 0.3644, 0, 0.83], ["Ni", "4i", 0.1834, 0, 0.9099], ["Ni", "4i", 0.4523, 0, 0.2656]], "relaxed_in": "r²SCAN", "starting_structure": "a calculated one from the Alexandria database"}, "values": {"filled_shells": {"Cr 3d": {"electrons_per_atom": 5.1, "centre_eV": -2.29, "lower_mark_eV": -4.6, "upper_mark_eV": -0.4}, "Co 3d": {"electrons_per_atom": 7.7, "centre_eV": -2.89, "lower_mark_eV": -4.8, "upper_mark_eV": -0.9}, "Ni 3d": {"electrons_per_atom": 8.8, "centre_eV": -2.33, "lower_mark_eV": -4.2, "upper_mark_eV": -0.8}}, "states_at_the_fermi_level_per_eV_per_atom": 0.88, "mean_states_per_eV_per_atom_in_ranges_from_the_fermi_level": {"−1.5 to 0 eV": 1.33, "−0.3 to 0 eV": 0.89, "0 to 0.3 eV": 0.95, "0 to 1.5 eV": 0.95}, "shares_at_the_fermi_level_percent": {"Co 3d": 43, "Ni 3d": 26, "Cr 3d": 21, "the rest": 10}, "states_at_the_fermi_level_per_eV_per_atom_of_its_element": {"Cr 3d": 1.02, "Co 3d": 0.83, "Ni 3d": 0.63}}, "ground_state": {"method": "r²SCAN", "program": "our DFT code", "energy_above_hull_meV_per_atom": 126, "magnetic_order": "ferrimagnetic"}, "notes_on_the_results": {"notes": ["Within 1.5 eV of the Fermi level the density of states, per eV and atom and averaged over about 0.1 eV, is highest (1.90) at the lower end of that range. Within 1.5 eV of the Fermi level it is lowest (0.54) at +1.45 eV.", "The remaining notes are on the crystal's structure and ground state.", "In its magnetic order, a distortion shifts atoms by up to 0.03 Å, which is averaged out in the structure that is given."]}, "run_times": {"this_property": ["Our DFT code, r²SCAN single point with density of states (11 atoms, 847 k-points, 4,800-point k-mesh for the density of states, spin-polarised): 23 min on 16 vCPUs (Intel Xeon)."]}}